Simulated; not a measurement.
{"film": "amorphous In–Ga oxide (In:Ga = 1:1)", "defect": "one added O", "series": "Added O atoms in amorphous In–Ga oxide (In:Ga = 1:1), from site to site", "method": "Plane-wave PAW DFT in our DFT code, at the one k-point (¼, ¼, ¼) and at the film's own fixed lattice. r²SCAN found the structures, with the middle of a smooth cutoff at 330 eV in the searches and then at 540 eV. HSE06, DD-PBE0 and HISS are single points at those structures, at 510 eV. DD-PBE0 has 1/ε∞ = 0.275 of exact exchange, by the film's calculated ε∞, and HISS is a double range-separated hybrid. An even number of electrons was relaxed without spin, and then tested for a lower magnetic state in r²SCAN, but in the hybrids only at a peroxide's saddles with a narrow gap. \"HSE06, relaxed\" is no single point, but has each structure converged again in HSE06. At each charge DFT relaxed starting structures about the site. Where a first round of those gave a form of the wanted sort, with an even number of electrons, a learned potential proposed more. The lowest form of that sort was taken, which needn't be the lowest in the cell. Where hops were searched, it then settled, step by step, into any lower minimum that it reaches with its charge kept, either over less than 0.2 eV or, if that minimum is no hop away, by a way no higher than its lowest hop. The film wasn't annealed about it. At −2 the added O is an oxide ion like the rest, and is taken to be the one that is left over when all O are matched to the perfect film's sites by the least movement. At 0 two O are bonded, as a peroxide. The first starts lay within about 3.5 Å of the chosen O, and were followed wherever they relaxed to. The charge −1, which has one hole within 4.2 Å of the added O, was searched from their forms. A single hole counts as trapped if two atoms have at least 0.45 of its spin in r²SCAN, by Hirshfeld's moments. r²SCAN tends to spread a hole, and to distort the film too little about it. It may find none where a hybrid would, and the hybrids' single points may bind one too weakly. That, or a missed form, would make the correlation energy U too low. So a hole was also relaxed in HSE06 directly, with the metals pushed back from one O near the defect, and the spin set there. It began from r²SCAN's lowest minimum, or from the form with no hole, and r²SCAN's starts may include its result. In \"HSE06, relaxed\", levels and comparisons between sites take the lower of the two forms, unless that hole went over 4.2 Å away. Where it's over 0.1 eV the lower, those comparisons leave out the other methods' values that involve this charge, as a film's means always do. They leave out those values in every method where HSE06's hole didn't stay at the defect, and r²SCAN's lies over 0.2 eV above one that spread or went elsewhere. A formation energy has the Fermi level at the same method's conduction edge, counts O from ½O₂ at rest, and has Kumagai and Oba's correction for a charge's images. A level (q/q′) is the Fermi level at which those charges' lowest forms tie. Unless they say otherwise, levels are counted from the same method's conduction edge in the perfect cell, with its atoms at rest, so a positive one is in the band. The valence edge is that cell's highest filled level, and a level under it means that the holes would rather be in the band. Two charges' forms may lie at different places, and what is calculated from both then includes the energy of that move. The edges are from a 2×2×2 mesh through Γ. Electrons that spread over more than a quarter of the atoms are the band's, and give no value. Atoms' charges and spins, lengths and harmonic wavenumbers are r²SCAN's, the last with all but the defect's own atoms held. A free energy adds the ideal gases, those atoms' modes and an O₂'s spin states, less the chosen O's three modes for each O of the film that those atoms include or replace, and no other change in the film's vibrations or edges. To see whether the glass itself had relaxed, each of r²SCAN's forms was undone and relaxed, which can miss a gain. A form one hop away wasn't, and may include one. It's the end of a hop that was recorded, and others may end lower. In, Ga and Zn count as bonded to O, F or N within 2.65, 2.35 and 2.5 Å, and to Cl within 0.35 more. Two anions are bonded within 2.1 Å, or 2.3 with Cl. A metal's count of O leaves out an added O₂. Its bond to O is broken or made if it passes that length by 0.15 Å on both sides. Coordinates are in Å from the middle of the defect's anions, or from the O that has most of a lone hole, as are a form's distances to the chosen site and to other forms. The film's change leaves out any atom that is added or taken out, with its bonds.", "film's_making": "The film is modelled by 8 cubic, periodic and stoichiometric cells of 180 atoms, with no surface and no hydrogen of their own. A learned potential cooled each from a melt, at 10 K/ps from 1,900 to 700 K, at no pressure. r²SCAN relaxed the cells to zero pressure, though a cube keeps a shear stress of about 1 GPa, and aged them: it put a vacancy (neutral, and +2) or a proton at each O, or a hydride beside each metal atom, relaxed, undid that and relaxed again, and kept any form that was over 0.04 eV lower with no O–O or metal–metal bond. A wider search can still find lower ones. A sputtered or ALD film isn't made so, and its structure may differ.", "known_errors": "At 30 sites of ten such defects in three compositions, r²SCAN's search was repeated with up to twice the starts and other random shakes. Of their 55 forms, 51 kept their energy within 0.05 eV. The other four differed by 0.3 to 0.5 eV (20 to 35% of r²SCAN's mean gap), two each way, so a search can miss a lower form. In cells four times as large, relaxed again in r²SCAN at the lower cutoff and with no new search, 55 formation energies moved by 0.13 eV, and 39 levels by 0.12 (root mean squares; both about 9% of that gap). Those of charged added O, of two holes and of two trapped electrons moved by up to 0.5. At the same structures, 16 r²SCAN levels differed in VASP by 0.04 eV, and 47 formation energies by 0.08 (root mean squares; 3 and 6% of that gap). From each method's conduction edge, 27 two-electron levels of added O, and of N, F or Cl in an O's place, lay on average 0.60 eV higher in r²SCAN than in the RPA with G₀W₀'s edge, and 0.42 higher in HSE06 (20 and 14% of G₀W₀'s gap). DD-PBE0's and HISS's differed from the RPA's by 2 and 4% of it (root mean squares).", "lab_check": "No energy or level of this defect in an amorphous film was compared with a measurement, so those and their trends with composition are unchecked. We found no sound measured energy of a peroxide of In, Ga or Zn. In crystals, the enthalpies of making Li₂O₂, SrO₂ and BaO₂ from their metals' oxides and O₂ were compared with measured ones, at 298 K and with r²SCAN's harmonic modes. HSE06's were too high by 0.29 eV for each added O (a root mean square; 49% of their size), which misses our bar of 0.2 eV, DD-PBE0's by 49%, HISS's by 41% and r²SCAN's by 27%. HSE06's changes between metals were off by 17% of the measured changes, within our bar of 50%. HSE06's gap of amorphous InGaZnO₄ is 21% under measured ones, and DD-PBE0's and HISS's are 8 to 9% over.", "cell": {"atoms": "In36 Ga36 O108", "side_Å": 13.21, "film's_density_g/cm³": 6.02}, "site": "cell 2, site 170, an O that was chosen at random, apart from its cell's others", "cell's_gap_eV": {"r²SCAN": 1.57, "HSE06": 2.59, "DD-PBE0": 3.52, "HISS": 3.54, "HSE06, relaxed": 2.65}, "calculated_static_permittivity_in_the_correction": 12.9, "charges": [{"charge": "0", "starting_structures": "51", "it_is": "a peroxide ion", "bonds": ["O–O at 1.484 Å"], "its_anions": [{"atom": "O", "its_metals_(and_how_many_O_each_has)": "Ga at 1.97 Å (4 O), In at 2.23 Å (6 O), In at 2.53 Å (6 O)", "Bader_charge_e": -0.75}, {"atom": "O", "its_metals_(and_how_many_O_each_has)": "Ga at 1.85 Å (4 O), In at 2.34 Å (6 O)", "Bader_charge_e": -0.68}], "from_the_chosen_site_Å": 3.42, "film's_change": {"furthest_move": "O by 0.45 Å"}, "atoms_within_3.5_Å_xyz": "O 0.64 0.10 0.36; O -0.64 -0.10 -0.36; Ga -0.50 1.55 -1.20; Ga 2.07 -0.53 -0.85; In 0.41 -0.38 2.53; In -2.26 -1.20 0.92; O -0.64 -2.07 1.90; O 1.08 2.55 -1.03; O 1.67 -2.30 -0.88; O -1.81 0.58 2.33; O 1.75 0.16 -2.48; In 2.17 2.04 0.90; O -1.57 2.80 -0.28; O 3.27 0.34 0.26; O 1.51 1.32 2.77; O -1.45 1.61 -2.74; O 2.28 -1.56 2.14", "its_own_atoms'_wavenumbers_cm⁻¹": [884, 573, 476, 327, 279, 228], "formation_energy_eV": {"r²SCAN": 0.97, "HSE06": 1.11, "DD-PBE0": 1.08, "HISS": 0.92, "HSE06, relaxed": 1.11}, "to_add_for_a_free_energy_eV": {"against": "0.2 bar of O₂"}}, {"charge": "−1", "starting_structures": "9, of which 7 trapped their charge on other atoms", "its_anions": [{"atom": "O", "its_metals_(and_how_many_O_each_has)": "Ga at 1.94 Å (5 O), Ga at 2.03 Å (5 O), In at 2.42 Å (6 O), In at 2.47 Å (6 O)", "Bader_charge_e": -1.07, "spin": 0.43}], "atoms_with_at_least_0.1_of_the_hole's_spin": [{"atom": "O", "its_metals_(and_how_many_O_each_has)": "Ga at 1.88 Å (4 O), Ga at 2.06 Å (5 O), Ga at 2.12 Å (5 O)", "Bader_charge_e": -1.05, "spin": 0.46, "is_the_defect's_own_atom": false}, {"atom": "O", "its_metals_(and_how_many_O_each_has)": "Ga at 1.94 Å (5 O), Ga at 2.03 Å (5 O), In at 2.42 Å (6 O), In at 2.47 Å (6 O)", "Bader_charge_e": -1.07, "spin": 0.43, "from_the_first_Å": 2.18, "is_the_defect's_own_atom": true}], "from_the_chosen_site_Å": 3.69, "film's_change": {"furthest_move": "O by 0.96 Å", "move_over_0.5_Å": "4 O", "bonds_broken": "2 In–O", "bonds_made": "3 In–O and 2 Ga–O"}, "atoms_within_3.5_Å_xyz": "O 0.00 0.00 0.00; Ga -0.81 0.93 -1.50; Ga 1.85 -0.15 -0.81; O 0.96 1.77 -0.83; In -0.92 -2.15 -0.62; In -1.33 0.30 2.06; O 1.30 -1.98 -1.02; O -1.64 -0.74 -2.03; O -1.71 -1.63 1.40; O -1.03 2.26 1.44; Ga 0.57 2.81 0.68; O -2.35 1.85 -1.12; O 3.30 0.01 0.26; O 1.96 0.06 -2.69; O 1.89 -1.15 2.51", "formation_energy_eV": {"r²SCAN": 0.21, "HSE06": 0.65, "DD-PBE0": 0.31, "HISS": 0.66, "HSE06, relaxed": 0.55}, "of_which_the_images'_correction_in_r²SCAN_eV": 0.05, "the_hole_as_it_relaxed_in_HSE06_directly,_with_that_method's_lengths_and_spins": {"its_anions": [{"atom": "O", "its_metals_(and_how_many_O_each_has)": "Ga at 1.91 Å (5 O), Ga at 1.97 Å (5 O), In at 2.49 Å (7 O), In at 2.57 Å (6 O)", "spin": 0.43}], "atoms_with_at_least_0.1_of_the_hole's_spin": [{"atom": "O", "its_metals_(and_how_many_O_each_has)": "Ga at 1.87 Å (4 O), Ga at 2.08 Å (5 O), Ga at 2.16 Å (5 O)", "spin": 0.51, "is_the_defect's_own_atom": false}, {"atom": "O", "its_metals_(and_how_many_O_each_has)": "Ga at 1.91 Å (5 O), Ga at 1.97 Å (5 O), In at 2.49 Å (7 O), In at 2.57 Å (6 O)", "spin": 0.43, "from_the_first_Å": 2.14, "is_the_defect's_own_atom": true}], "from_the_chosen_site_Å": 3.65, "from_the_other_charges'_forms_Å": {"0": 6.8, "−2": 0.2}, "film's_change": {"furthest_move": "O by 0.89 Å", "move_over_0.5_Å": "4 O", "bonds_broken": "3 In–O and 1 Ga–O", "bonds_made": "3 In–O and 2 Ga–O"}, "formation_energy_eV": {"HSE06, relaxed": 0.55}}}, {"charge": "−2", "starting_structures": "39", "it_is": "an oxide ion", "its_anions": [{"atom": "O", "its_metals_(and_how_many_O_each_has)": "Ga at 1.93 Å (5 O), Ga at 2.03 Å (5 O), In at 2.17 Å (6 O), In at 2.32 Å (6 O)", "Bader_charge_e": -1.31}], "from_the_chosen_site_Å": 3.77, "film's_change": {"furthest_move": "O by 1.05 Å", "move_over_0.5_Å": "5 O and 1 Ga", "bonds_broken": "3 In–O and 2 Ga–O", "bonds_made": "4 In–O and 2 Ga–O"}, "atoms_within_3.5_Å_xyz": "O 0.00 0.00 0.00; Ga -0.66 1.05 -1.48; Ga 1.87 0.03 -0.80; In -0.79 -1.95 -0.56; In -1.15 0.42 1.97; O 1.09 1.98 -1.05; O 1.45 -1.87 -1.05; O -1.53 -0.63 -2.09; O -1.68 -1.53 1.45; O -0.87 2.38 1.33; Ga 0.74 2.92 0.52; O -2.29 1.89 -1.18; O 1.97 -1.00 2.49; O 3.36 0.16 0.24; O 2.05 0.15 -2.71", "its_own_atoms'_wavenumbers_cm⁻¹": [528, 440, 423], "formation_energy_eV": {"r²SCAN": -1.2, "HSE06": -1.09, "DD-PBE0": -1.85, "HISS": -1.62, "HSE06, relaxed": -1.22}, "of_which_the_images'_correction_in_r²SCAN_eV": 0.32, "to_add_for_a_free_energy_eV": {"against": "0.2 bar of O₂"}}], "between_the_charges'_forms_in_r²SCAN_Å": {"0 and −1": 6.8, "0 and −2": 6.9, "−1 and −2": 0.2}, "levels_from_the_conduction_edge_eV": {"(0/−2)": {"r²SCAN": -1.09, "HSE06": -1.1, "DD-PBE0": -1.46, "HISS": -1.27, "HSE06, relaxed": -1.16}, "(0/−1)": {"r²SCAN": -0.76, "HSE06": -0.45, "DD-PBE0": -0.76, "HISS": -0.26, "HSE06, relaxed": -0.56}, "(−1/−2)": {"r²SCAN": -1.41, "HSE06": -1.74, "DD-PBE0": -2.16, "HISS": -2.28, "HSE06, relaxed": -1.76}}, "those_levels_over_the_valence_edge_eV": {"(0/−2)": {"r²SCAN": 0.48, "HSE06": 1.49, "DD-PBE0": 2.06, "HISS": 2.27, "HSE06, relaxed": 1.49}, "(0/−1)": {"r²SCAN": 0.81, "HSE06": 2.13, "DD-PBE0": 2.76, "HISS": 3.28, "HSE06, relaxed": 2.09}, "(−1/−2)": {"r²SCAN": 0.16, "HSE06": 0.84, "DD-PBE0": 1.36, "HISS": 1.25, "HSE06, relaxed": 0.89}}, "correlation_energy_U,_the_second_electron's_level_less_the_first's_eV": {"r²SCAN": -0.65, "HSE06": -1.29, "DD-PBE0": -1.4, "HISS": -2.02, "HSE06, relaxed": -1.2}, "stablest_of_these_charges_at_the_conduction_edge,_before_any_hop": {"r²SCAN": "−2", "HSE06": "−2", "DD-PBE0": "−2", "HISS": "−2", "HSE06, relaxed": "−2"}, "those_methods_agree_on_it": true, "note_on_the_runs": "A run of rough relaxations has up to four, with the time of all and the steps of the longest.", "run_times": ["rough r²SCAN relaxations of a search, in our DFT code, 38 runs (180 to 181 atoms): 145 to 1,715 s each on 4 vCPUs (AMD EPYC, Intel Xeon).", "relaxations with a learned potential, and not DFT, 2 runs (181 atoms): 8 to 12 s each on one shared H100.", "r²SCAN relaxation and single point, in our DFT code, 6 runs (180 to 181 atoms): 189 to 1,292 s each on 8 vCPUs (AMD EPYC, Intel Xeon).", "single points in HSE06, DD-PBE0, HISS, with the search for lower states, in our DFT code, 3 runs (181 atoms): 49 to 115 s each on one H100.", "HSE06 relaxation and single point, in our DFT code, 4 runs (181 atoms): 24 to 61 s each on one H100.", "r²SCAN force constants by finite differences, in our DFT code, 3 runs (180 to 181 atoms): 345 to 563 s each on 8 vCPUs (AMD EPYC, Intel Xeon).", "the molecule O₂ in each method, in our DFT code (2 atoms): 256 s on 8 vCPUs (AMD EPYC).", "rough r²SCAN relaxations of a search, in our DFT code (180 atoms): 43 s on 8 vCPUs (AMD EPYC).", "single points in HSE06, DD-PBE0, HISS, with the search for lower states, in our DFT code (180 atoms): 56 s on one H200.", "HSE06 relaxation and single point, in our DFT code (180 atoms): 21 s on one H200.", "single points in r²SCAN, HSE06, DD-PBE0, HISS, with the search for lower states, in our DFT code (180 atoms): 158 s on one H200.", "single points in HSE06, with the search for lower states, in our DFT code (180 atoms): 37 s on one H200."]}